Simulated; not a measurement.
{"formula": "Mn3O2F4", "space_group": "P4_2/mnm", "property": "magnetic ground state among collinear orders", "method": {"name": "r²SCAN+U (U = 1.7 eV on Mn)", "program": "dft", "known_error": "On oxides and halides with a U in our tests, it told rightly whether a magnet has a net moment or is an antiferromagnet in 158 of 184, missed measured ordered moments by 0.3 μB on average, and gave an order to 10 of 11 that really have none. Its competing phases and elements may have used one too. Put on one zero, their energies agreed within 0.13 meV per atom in nine of ten, but about one magnetic run in fifty ended in another state."}, "notes": ["The moments are spins alone, and a site's is that within a sphere whose radius is about 0.4 of its atom's shortest bond.", "A label such as Mn1 counts that element's sites, in the structure's order.", "In our tests on five chlorides and bromides, the gap in r²SCAN with a U was up to 1.5 eV too narrow. We have tested no fluoride, whose gap may be several eV too narrow."], "caution": "Some of these results are doubtful; see the notes after them.", "structure": {"cell": {"a": 4.809, "c": 9.223}, "sites": [["Mn", "2a", 0, 0, 0], ["Mn", "4e", 0, 0, 0.3504], ["O", "4f", 0.3162, 0.3162, 0], ["F", "8j", 0.3139, 0.3139, 0.3127]], "relaxed_in": "r²SCAN+U (U = 1.7 eV on Mn)", "starting_structure": "a calculated one from the Materials Project"}, "values": {"magnetic_order": "antiferromagnetic", "kind_of_order_is_decided_in_this_method": true, "net_moment_μB_per_formula_unit": 0.0, "site_moments_μB": {"Mn1": [4.25, -4.25], "Mn2": [3.32, -3.32], "F": [0.06, -0.06, 0.0]}, "list_of_orders": [{"order": "the ground state's order (spins opposed in all of the Mn2–Mn2 pairs at 2.80 Å, none of the Mn1–Mn2 pairs at 3.25 Å, half at 3.67 Å, half of the Mn2–Mn2 pairs at 3.86 Å, half of the Mn1–Mn1 pairs at 4.79 Å and half at 5.75 Å)", "energy_meV_per_magnetic_atom": -10.8}, {"order": "spins opposed in all of the Mn2–Mn2 pairs at 2.80 Å, none of the Mn1–Mn2 pairs at 3.25 Å, half at 3.67 Å, half of the Mn2–Mn2 pairs at 3.86 Å, all of the Mn1–Mn1 pairs at 4.79 Å and half at 5.75 Å", "energy_meV_per_magnetic_atom": -10.5}, {"order": "spins opposed in all of the Mn2–Mn2 pairs at 2.80 Å, half of the Mn1–Mn2 pairs at 3.25 Å, half at 3.67 Å, none of the Mn2–Mn2 pairs at 3.86 Å, none of the Mn1–Mn1 pairs at 4.79 Å and all at 5.75 Å", "energy_meV_per_magnetic_atom": -10.5}, {"order": "parallel spins", "energy_meV_per_magnetic_atom": 0}]}, "ground_state": {"method": "r²SCAN+U", "program": "dft", "energy_above_hull_meV_per_atom": 30}, "notes_on_the_results": {"notes": ["By their coarse meshes of k-points, the list's energies can be several meV off.", "Spins are opposed in all of the Mn2–Mn2 pairs at 2.76 Å and in none of the Mn1–Mn2 pairs at 3.23 Å. The spins form (101) layers 1.3 to 1.5 Å apart, three up and three down.", "This is the lowest state found from 21 collinear starts. The list's distances and energies, per Mn, are from rougher runs with fewer k-points, on the structure relaxed from parallel spins. With the two compared states relaxed and with the full k-points, this state lies 15.8 meV per Mn below parallel spins. The list leaves out further states, from −9.9 up.", "In its magnetic order, a distortion shifts atoms by up to 0.02 Å, which is averaged out in the structure that is given.", "The electrons with a U may settle in several states, and this is the lowest that a search found in this cell."]}}